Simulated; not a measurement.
{"formula": "GaPO2S2", "space_group": "C2", "property": "refractive index and optical absorption", "method": {"name": "r²SCAN by independent particles, moved to HSE06's gap, without excitons, local fields, phonons or spin–orbit coupling", "program": "dft", "known_error": "In our tests on 54 crystals with direct gaps over 1.2 eV, it missed the refractive index measured below the gap by 3% on average, while Abbe numbers were about a quarter too high, and absorption near the edge was often only half the measured."}, "notes": ["Local fields, which are strong in a molecule or a molecular ion, would lower the index most along its bonds, and can halve the birefringence.", "Coordinates of k are in the reciprocal axes of the conventional cell.", "The remaining notes are on the crystal's structure and ground state.", "The gap in r²SCAN is typically 20 to 30% too narrow, by our tests."], "values": {"refractive_index_at_long_wavelengths": 1.94, "electronic_permittivity": 3.77, "refractive_index_at_589_nm": 1.99, "refractive_index_at_589_nm_by_polarisation": {"along b": 1.93, "at 11° from c": 1.96, "at 28° from a": 2.07}, "birefringence_at_long_wavelengths": 0.126, "birefringence_at_589_nm": 0.145, "abbe_number": 29, "onset_of_direct_absorption_at_1_per_μm_eV": 4.88, "onset_above_band_gap_eV": 0.65, "onset_of_direct_absorption_at_10_per_μm_eV": 5.16, "direct_absorption_at_589_nm_per_μm": 0, "efficiency_of_an_ideal_solar_cell_0.5_μm_thick_by_direct_absorption_percent": 0.0}, "structure": {"cell": {"a": 7.231, "b": 8.285, "c": 4.821, "beta": 128.29}, "sites": [["Ga", "2a", 0, 0, 0], ["P", "2b", 0, 0.2369, 0.5], ["O", "4c", 0.1255, 0.1356, 0.8394], ["S", "4c", 0.2332, 0.3713, 0.49]], "relaxed_in": "r²SCAN", "starting_structure": "a calculated one from the Open Quantum Materials Database"}, "ground_state": {"method": "r²SCAN", "program": "dft", "energy_above_hull_meV_per_atom": 77, "magnetic_order": "none"}, "notes_on_the_results": {"notes": ["Every transition is moved up by 0.81 eV, which makes the least direct gap 4.45 eV, as in HSE06. The band gap in HSE06 is 4.23 eV, and without phonons nothing is absorbed between the two.", "The transition across r²SCAN's least direct gap, at the zone-boundary point k = (1, 0, −0.5), is forbidden or nearly so: its Kane energy 2|p|²/m is under 0.01 eV. The first transition at that point whose mean Kane energy is 1 eV or more lies 0.47 eV higher.", "Direct absorption that is under 1 per μm, but can still matter in a thick piece, begins at the least direct gap of 4.45 eV.", "Some polarisation reaches 1 per μm at 4.76 eV, and at 5.03 eV all of them do, a spread of 0.27 eV. The first polarisation lies along b and the last at 8° from c, 90° apart.", "Up to 11 eV, the mean ε₂, smoothed by 0.1 eV, has peaks of 5.0 at 6.5 eV, 5.3 at 7.7 eV and 5.0 at 10.2 eV.", "The onsets share the error of HSE06's gap. In our tests on crystals other than halides to which it gave 4 to 6 eV, HSE06 missed 14 measured band gaps by 0.4 eV on average, nearly always too narrow, and 28 edges of absorption by as much, either way."]}, "run_times": {"this_property": ["HSE06 single point with band energies (6 atoms, 48 k-points, bands at 3 k-points): 11 s on 16 vCPUs (AMD EPYC).", "r²SCAN single point with independent-particle optics, 2 runs (6 atoms, 150 k-points): 11 s (1 k-point for the optics, 13 empty bands) and 99 s (23 empty bands, k·p interpolation between the k-points) on 4 vCPUs (AMD EPYC).", "Together these used 10 vCPU-minutes."]}}